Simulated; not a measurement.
{"formula": "SrGaH5", "space_group": "Pnma", "property": "Bader charges", "method": {"name": "r²SCAN, with Bader's analysis of the density", "program": "our DFT code", "known_error": "In our tests on over 100 crystals, our DFT code's and VASP's mean charges of an element differed by 0.01 e in the median, and by about 0.3 e at most, in perchlorates, where our DFT code's match a calculation with all the electrons."}, "notes": ["Sites are numbered by element in the order of the structure's list, and are given only where an element's atoms differ by 0.05 e or more.", "A Bader charge is not an oxidation state: in a salt it's usually smaller, and in an alloy it also counts how the atoms share the space.", "Our own script averages the atoms' charges, and gives any maximum of the density on a bond between two like atoms of a non-metal or metalloid to those atoms.", "The remaining notes are on the crystal's structure and ground state.", "The gap in r²SCAN is typically 20 to 30% too narrow, by our tests."], "values": {"mean_charges_e": {"Sr": 1.55, "Ga": 1.11, "H": -0.53}, "charges_of_unlike_sites_e": {"H1": -0.72, "H2": -0.49, "H3": -0.45, "H4": -0.5}, "mean_basin_volumes_Å3": {"Sr": 19.1, "Ga": 14.7, "H": 10.9}}, "structure": {"cell": {"a": 8.53, "b": 4.708, "c": 8.775}, "sites": [["Sr", "4c", 0.0065, 0.25, 0.1839], ["Ga", "4c", 0.1647, 0.25, 0.5835], ["H", "4c", 0.023, 0.25, 0.9118], ["H", "4c", 0.2159, 0.25, 0.41], ["H", "4c", 0.479, 0.25, 0.9028], ["H", "8d", 0.2253, 0.5235, 0.6691]], "relaxed_in": "r²SCAN", "starting_structure": "a calculated one from the Materials Project"}, "ground_state": {"method": "r²SCAN", "program": "our DFT code", "energy_above_hull_meV_per_atom": 24, "magnetic_order": "none"}, "run_times": {"this_property": ["Our DFT code, r²SCAN single point with Bader charges (28 atoms, 108 k-points): 8 s on 16 vCPUs (AMD EPYC)."]}}